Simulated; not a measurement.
{"formula": "Ca6Mg5Ag", "space_group": "Cmmm", "property": "orbital make-up of the electronic states", "method": {"name": "r²SCAN, with Löwdin's projections of the states", "program": "our DFT code", "known_error": "In our tests on 61 crystals, our DFT code and VASP agreed within 0.05 eV on a centre and 1 point on a share nine times in ten, but another choice of orbitals often changes a share by 10 to 60% of itself, and typically moves a centre by 0.1 eV, or by 0.3 for an early metal's d and 0.7 for a metal's p."}, "notes": ["Our DFT code projects the states on free atoms' orbitals, made orthogonal by Löwdin's method, and our own script averages over energy, so counts and shares are approximate.", "A shell's centre is the mean energy of the middle 80% of its filled states, over all its element's atoms, and its marks are the means around their 10% and 90% points. Its count includes its share of the bonds, so a formally empty shell has one too.", "Energies are from the Fermi level, and states are counted down to −12 eV. A shell may have gaps between its marks, so its centre is a mean and needn't be a level. Weight in a distant band can pull a mark far out, and the centre too.", "Densities of states are of both spins, and are converged to about 5%, except beside narrow peaks and in dips. Those at the Fermi level are averaged over about 0.1 eV, so beside a steep edge they take in its tail.", "The empty d shell of Ca is projected on for the shares, and not for the counts.", "The d shell of Ca is wide enough to take in part of the neighbours' states, so its weight at the Fermi level can be too high."], "caution": "Some of these results are doubtful; see the notes after them.", "structure": {"cell": {"a": 5.565, "b": 16.736, "c": 7.777}, "sites": [["Ca", "4k", 0, 0, 0.2633], ["Ca", "8n", 0, 0.3409, 0.2566], ["Mg", "2b", 0.5, 0, 0], ["Mg", "4i", 0, 0.1694, 0], ["Mg", "4j", 0, 0.1771, 0.5], ["Ag", "2c", 0.5, 0, 0.5]], "relaxed_in": "r²SCAN", "starting_structure": "a calculated one from the Alexandria database"}, "values": {"filled_shells": {"Ag 4d": {"electrons_per_atom": 9.9, "centre_eV": -4.68, "lower_mark_eV": -4.7, "upper_mark_eV": -4.6}}, "states_at_the_fermi_level_per_eV_per_atom": 0.7, "mean_states_per_eV_per_atom_in_ranges_from_the_fermi_level": {"−1.5 to 0 eV": 0.57, "−0.3 to 0 eV": 0.89, "0 to 0.3 eV": 0.7, "0 to 1.5 eV": 0.64}, "shares_at_the_fermi_level_percent": {"Ca 3d": 54, "the rest": 46}, "states_at_the_fermi_level_per_eV_per_atom_of_its_element": {"Ca 3d": 0.75, "Ag 4d": 0.026}}, "ground_state": {"method": "r²SCAN", "program": "our DFT code", "energy_above_hull_meV_per_atom": 45, "magnetic_order": "none"}, "notes_on_the_results": {"notes": ["Within 1.5 eV of the Fermi level the density of states, per eV and atom and averaged over about 0.1 eV, is highest (0.95) at −0.20 eV. Within 1.5 eV of the Fermi level it is lowest (0.34) at the lower end of that range.", "The rest of the states lies in shells that aren't named, such as most elements' outer s, or in no orbital, as between the atoms. At the Fermi level it is so large that the named shells are a poor description. Most metals' empty p shells aren't projected on, so their neighbours' counts and shares take in part of that weight."]}, "run_times": {"this_property": ["Our DFT code, r²SCAN single point with density of states, 2 runs (12 atoms, 245 k-points, 1,521-point k-mesh for the density of states): 40 to 45 s each on 16 vCPUs (AMD EPYC).", "Of these, the runs added for the analysis of the shells (methods run: r²SCAN) used 11 vCPU-minutes.", "Of these, the runs added for the analysis of the Fermi level (methods run: r²SCAN) used 12 vCPU-minutes.", "A calculation may also rest on runs that weren't added for it."]}}